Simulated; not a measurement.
{"material": "C49-TiSi₂ on 4H-SiC(0001)", "family": "contacts to silicon carbide", "design": {"semiconductor": "4H-SiC", "face": "(0001)", "contact": "C49-TiSi2"}, "name": "C49-TiSi₂ on 4H-SiC(0001)", "semiconductor": "4H-SiC", "semiconductor_face": "(0001)", "contact": "C49-TiSi2", "contact_structure": "C49", "contact_space_group": "Cmcm", "spin": "none, so any magnetic order is left out", "terminating_element": null, "segregated_element": null, "method": "Periodic cells of alternating semiconductor and contact, each with two interfaces and its own orientation of the contact, which takes the strain. The learned potential PET-MAD chose each cell's endings and arrangement. Our DFT code then relaxed all but the semiconductor's middle in r²SCAN (PAW, 480 eV). A barrier joins r²SCAN's Fermi level to the bulk's HSE06 band edges through the electrostatic potential in that middle, with spin–orbit coupling in the valence edge. It is the named face's, and the interface energy is the mean of that face's and the opposite one's. The interface energy is against the bulk semiconductor and the strained contact, whose strain energy is the learned potential's, at the chemical potentials given, and against the pure element for any added atoms. A relaxation has settled once its forces are under 0.12 eV/Å and the next step promises under 0.03 eV, or once they are under 0.35 eV/Å and two steps have gained under 0.03 eV.", "check_against_measurements": {"summary": "This method failed its comparison with measurements on such contacts. Against 8 published barriers of cleanly laid or reacted contacts on bare 6H-SiC, it was 0.39 eV off (root mean square), and 0.18 eV too high on average. Seven more, on oxygen-covered 3C-SiC, were 0.71 eV too low. Over all 15, the difference between two contacts was 0.51 eV off, which is worse than the 0.41 eV of predicting none, and had the right sign in only 12 of 23 pairs that differ by 0.2 eV or more. Most compounds, and interface energies, are unchecked. The calculated gaps are 0.11 to 0.14 eV under the measured ones in Hara's thesis (Kyoto University). So these values are this method's, and aren't known to be a real contact's.", "properties": {}}, "notes": ["with one cell, the barrier is that of the arrangement found, and another search could give a different one", "on this polar face the barrier is rough, as the potential's slope in the semiconductor's middle is followed in a straight line to the face", "every interface is clean and at 0 K; the search lets the outer 3 to 4 Å of each crystal mix, which for a reactive metal can take up most or all of the contact, as that may be only 11 Å thick", "the search is short and can miss the lowest arrangement, and the barriers have no image lowering or band bending", "the k-mesh is shifted to leave out the zone's centre, so states at a band's very edge aren't sampled; a negative barrier means that the Fermi level lies in the band, and its size is rough", "VASP supplied the band edges' small steps from the k-mesh to the true extrema, and the spin–orbit shift", "the search could add or remove outer atoms, so the element that meets the contact needn't be the one that usually ends this face"], "electron_barrier_eV": 1.02, "hole_barrier_eV": 2.11, "hse06_band_gap_eV": 3.14, "interface_energy_J_per_m2": 1.66, "values_are": "means over the cells", "cells_without_a_result": 0, "barrier_standard_error_eV": 0.27, "barrier_standard_error_is": "from the 0.27 eV by which such a contact's cells usually scatter", "chemical_potentials_against_the_elements_eV": {"Si": -0.36, "C": -0.36, "Ti": -0.95}, "cells": [{"contact_face": "(010)", "contact_strains_percent": [6.3, 2.1], "area_angstrom2": 41.0, "formula": "C45Si68Ti12", "electron_barrier_eV": 1.02, "hole_barrier_eV": 2.11, "interface_energy_J_per_m2": 1.66, "rough_electron_barrier_at_the_opposite_face_eV": 1.36, "k_mesh": [6, 4, 1], "largest_force_eV_per_angstrom": 0.098, "relaxation_settled": true, "thickest_mixed_layer_angstrom": 0.0, "contact_atoms": 35, "contact_atoms_over_3.6_angstrom_from_the_semiconductors": 24, "structure_from_the_learned_potential": {"lattice_angstrom": [[0.0, 5.327, 0.0], [-7.689, -2.664, 0.0], [-1.525, -1.082, 35.801]], "species": ["Si", "Si", "Si", "Ti", "Ti", "Ti", "Si", "Si", "Si", "Si", "Si", "C", "C", "C", "C", "C", "Si", "Si", "Si", "Si", "Si", "C", "C", "C", "C", "C", "Si", "Si", "Si", "Si", "Si", "C", "C", "C", "C", "C", "Si", "Si", "Si", "Si", "Si", "C", "C", "C", "C", "C", "Si", "Si", "Si", "Si", "Si", "C", "C", "C", "C", "C", "Si", "Si", "Si", "Si", "Si", "C", "C", "C", "C", "C", "Si", "Si", "Si", "Si", "Si", "C", "C", "C", "C", "C", "Si", "Si", "Si", "Si", "Si", "C", "C", "C", "C", "C", "Si", "Si", "Si", "Si", "Si", "C", "C", "C", "C", "C", "Si", "Si", "Si", "Si", "Si", "Ti", "Ti", "Ti", "Si", "Si", "Si", "Si", "Si", "Si", "Ti", "Ti", "Ti", "Si", "Si", "Si", "Si", "Si", "Si", "Ti", "Ti", "Ti", "Si", "Si", "Si"], "cartesian_positions_angstrom": [[-0.003, 1.307, -14.758], [-2.559, 3.992, -14.731], [-5.123, 1.392, -14.521], [-5.132, -1.255, -14.15], [-0.024, 3.947, -14.137], [-2.525, 1.285, -14.057], [-4.037, 2.763, -12.293], [-0.115, 0.361, -12.274], [-6.529, -0.194, -12.272], [-3.16, -0.308, -12.228], [-1.437, 2.73, -12.221], [-4.57, 2.641, -10.453], [-6.18, -0.006, -10.41], [-0.028, 0.024, -10.39], [-3.097, -0.016, -10.366], [-1.517, 2.67, -10.337], [-6.15, 1.78, -9.844], [-4.633, -0.904, -9.786], [-3.063, 1.761, -9.756], [-1.541, 4.444, -9.745], [-7.691, -0.887, -9.714], [-6.149, 1.778, -7.923], [-4.624, -0.898, -7.894], [-3.074, 1.77, -7.874], [-1.538, 4.444, -7.864], [-7.687, -0.889, -7.846], [-4.62, 0.884, -7.259], [-7.682, 0.894, -7.244], [-3.08, 3.55, -7.246], [-6.149, -1.786, -7.244], [-1.539, 0.888, -7.226], [-1.54, 0.888, -5.339], [-6.149, -1.781, -5.35], [-7.685, 0.891, -5.35], [-3.078, 3.552, -5.351], [-4.617, 0.886, -5.359], [-7.688, -0.888, -4.724], [-4.615, -0.888, -4.725], [-6.15, 1.774, -4.722], [-1.538, 4.438, -4.723], [-3.08, 1.775, -4.724], [-7.69, -0.888, -2.836], [-4.614, -0.888, -2.836], [-6.152, 1.776, -2.836], [-1.538, 4.44, -2.836], [-3.076, 1.776, -2.836], [-6.152, 0.0, -2.205], [-3.076, 0.0, -2.205], [-4.614, 2.664, -2.205], [0.0, 0.0, -2.205], [-1.538, 2.664, -2.205], [-6.152, 0.0, -0.312], [-3.076, 0.0, -0.312], [-4.614, 2.664, -0.312], [0.0, 0.0, -0.312], [-1.538, 2.664, -0.312], [-7.69, -0.888, 0.312], [-4.614, -0.888, 0.312], [-6.152, 1.776, 0.312], [-1.538, 4.44, 0.312], [-3.076, 1.776, 0.312], [-7.69, -0.888, 2.199], [-4.614, -0.888, 2.199], [-6.152, 1.776, 2.199], [-1.538, 4.44, 2.199], [-3.076, 1.776, 2.199], [-1.538, 0.888, 2.83], [-6.152, -1.776, 2.83], [-7.69, 0.888, 2.83], [-3.076, 3.552, 2.83], [-4.614, 0.888, 2.83], [-1.538, 0.898, 4.725], [-6.148, -1.782, 4.734], [-7.682, 0.892, 4.729], [-3.081, 3.554, 4.73], [-4.614, 0.881, 4.734], [-7.682, -0.884, 5.342], [-4.62, -0.893, 5.364], [-6.142, 1.77, 5.363], [-1.538, 4.447, 5.33], [-3.082, 1.779, 5.346], [-1.539, 4.453, 7.208], [-7.68, -0.88, 7.234], [-3.086, 1.782, 7.239], [-6.136, 1.77, 7.278], [-4.628, -0.894, 7.281], [-1.538, 2.677, 7.818], [-7.689, 2.668, 7.84], [-3.076, 0.004, 7.852], [-6.165, -0.001, 7.916], [-4.601, 2.662, 7.919], [-1.541, 2.684, 9.68], [-7.687, 2.664, 9.717], [-3.08, -0.0, 9.737], [-6.181, -0.005, 9.886], [-4.596, 2.656, 9.893], [-1.532, 4.427, 10.36], [-0.102, 1.74, 10.386], [-2.979, 1.744, 10.403], [-6.187, 1.816, 10.436], [-4.594, -0.851, 10.436], [-6.557, 0.095, 12.425], [-4.17, 2.815, 12.448], [-1.571, 0.436, 12.61], [-1.503, 3.086, 12.767], [-6.702, 2.806, 12.862], [-4.092, 0.178, 12.876], [-0.232, 1.637, 14.461], [-2.807, 4.23, 14.474], [-5.382, 1.544, 14.46], [-0.235, 4.255, 15.046], [-5.367, -1.095, 15.051], [-2.819, 1.589, 15.078], [-6.647, 0.257, 17.012], [-4.093, 2.917, 17.011], [-1.527, 0.248, 17.01], [-6.652, 2.917, 17.046], [-4.091, 0.246, 17.046], [-1.521, 2.912, 17.039], [-5.367, 1.584, 19.002], [-2.815, 4.245, 18.99], [-0.241, 1.577, 18.982], [-0.221, 4.209, 19.593], [-5.387, -1.024, 19.624], [-2.812, 1.571, 19.548]]}, "structure_relaxed_in_r2scan": {"lattice_angstrom": [[0.0, 5.327, 0.0], [-7.689, -2.664, 0.0], [-1.391, -1.127, 35.931]], "species": ["Si", "Si", "Si", "Ti", "Ti", "Ti", "Si", "Si", "Si", "Si", "Si", "C", "C", "C", "C", "C", "Si", "Si", "Si", "Si", "Si", "C", "C", "C", "C", "C", "Si", "Si", "Si", "Si", "Si", "C", "C", "C", "C", "C", "Si", "Si", "Si", "Si", "Si", "C", "C", "C", "C", "C", "Si", "Si", "Si", "Si", "Si", "C", "C", "C", "C", "C", "Si", "Si", "Si", "Si", "Si", "C", "C", "C", "C", "C", "Si", "Si", "Si", "Si", "Si", "C", "C", "C", "C", "C", "Si", "Si", "Si", "Si", "Si", "C", "C", "C", "C", "C", "Si", "Si", "Si", "Si", "Si", "C", "C", "C", "C", "C", "Si", "Si", "Si", "Si", "Si", "Ti", "Ti", "Ti", "Si", "Si", "Si", "Si", "Si", "Si", "Ti", "Ti", "Ti", "Si", "Si", "Si", "Si", "Si", "Si", "Ti", "Ti", "Ti", "Si", "Si", "Si"], "cartesian_positions_angstrom": [[-0.139, 1.333, -14.769], [-2.674, 4.042, -14.781], [-5.25, 1.406, -14.558], [-5.237, -1.245, -14.223], [-0.147, 3.965, -14.148], [-2.684, 1.371, -14.118], [-4.085, 2.836, -12.306], [-0.067, 0.32, -12.241], [-6.589, -0.204, -12.284], [-3.098, -0.273, -12.241], [-1.477, 2.685, -12.232], [-4.58, 2.651, -10.449], [-6.187, -0.008, -10.418], [-0.021, 0.015, -10.37], [-3.091, -0.002, -10.37], [-1.528, 2.663, -10.336], [-6.148, 1.773, -9.84], [-4.634, -0.896, -9.796], [-3.069, 1.769, -9.759], [-1.544, 4.436, -9.746], [-7.696, -0.886, -9.716], [-6.142, 1.779, -7.917], [-4.62, -0.89, -7.895], [-3.073, 1.776, -7.871], [-1.536, 4.444, -7.863], [-7.687, -0.886, -7.845], [-4.616, 0.888, -7.259], [-7.68, 0.896, -7.247], [-3.079, 3.554, -7.248], [-6.146, -1.782, -7.249], [-1.54, 0.89, -7.231], [-1.538, 0.891, -5.342], [-6.147, -1.779, -5.352], [-7.684, 0.893, -5.351], [-3.076, 3.553, -5.352], [-4.615, 0.887, -5.358], [-7.686, -0.886, -4.727], [-4.613, -0.887, -4.726], [-6.148, 1.776, -4.724], [-1.536, 4.441, -4.725], [-3.078, 1.777, -4.726], [-7.69, -0.888, -2.836], [-4.614, -0.888, -2.836], [-6.152, 1.776, -2.836], [-1.538, 4.44, -2.836], [-3.076, 1.776, -2.836], [-6.152, 0.0, -2.205], [-3.076, 0.0, -2.205], [-4.614, 2.664, -2.205], [0.0, 0.0, -2.205], [-1.538, 2.664, -2.205], [-6.152, 0.0, -0.312], [-3.076, 0.0, -0.312], [-4.614, 2.664, -0.312], [0.0, 0.0, -0.312], [-1.538, 2.664, -0.312], [-7.69, -0.888, 0.312], [-4.614, -0.888, 0.312], [-6.152, 1.776, 0.312], [-1.538, 4.44, 0.312], [-3.076, 1.776, 0.312], [-7.69, -0.888, 2.199], [-4.614, -0.888, 2.199], [-6.152, 1.776, 2.199], [-1.538, 4.44, 2.199], [-3.076, 1.776, 2.199], [-1.538, 0.888, 2.83], [-6.152, -1.776, 2.83], [-7.69, 0.888, 2.83], [-3.076, 3.552, 2.83], [-4.614, 0.888, 2.83], [-1.54, 0.896, 4.723], [-6.155, -1.78, 4.729], [-7.686, 0.895, 4.726], [-3.083, 3.558, 4.726], [-4.615, 0.883, 4.729], [-7.688, -0.881, 5.346], [-4.626, -0.893, 5.362], [-6.143, 1.772, 5.363], [-1.54, 4.447, 5.338], [-3.083, 1.783, 5.346], [-1.542, 4.451, 7.214], [-7.687, -0.881, 7.232], [-3.085, 1.782, 7.234], [-6.137, 1.768, 7.272], [-4.635, -0.897, 7.271], [-1.541, 2.674, 7.838], [-7.689, 2.667, 7.846], [-3.085, 0.003, 7.847], [-6.17, -0.002, 7.918], [-4.601, 2.662, 7.921], [-1.542, 2.681, 9.692], [-7.685, 2.658, 9.706], [-3.093, -0.007, 9.71], [-6.181, 0.0, 9.891], [-4.59, 2.66, 9.9], [-1.542, 4.438, 10.402], [-0.107, 1.728, 10.408], [-2.973, 1.726, 10.415], [-6.194, 1.825, 10.445], [-4.589, -0.842, 10.448], [-6.581, 0.107, 12.458], [-4.139, 2.795, 12.475], [-1.551, 0.332, 12.666], [-1.493, 2.98, 12.89], [-6.672, 2.816, 12.957], [-4.087, 0.156, 12.968], [-0.207, 1.625, 14.529], [-2.801, 4.189, 14.541], [-5.361, 1.558, 14.504], [-0.213, 4.242, 15.149], [-5.352, -1.092, 15.142], [-2.798, 1.567, 15.145], [-6.636, 0.261, 17.087], [-4.076, 2.894, 17.084], [-1.508, 0.243, 17.096], [-6.63, 2.908, 17.104], [-4.081, 0.231, 17.108], [-1.502, 2.905, 17.099], [-5.352, 1.57, 19.082], [-2.794, 4.226, 19.058], [-0.224, 1.579, 19.074], [-0.214, 4.202, 19.686], [-5.362, -1.041, 19.682], [-2.792, 1.563, 19.612]]}}], "notes_on_the_results": {"notes": ["the chemical potentials given are in the middle of the range that the two crystals allow; the search could add or remove atoms at those, as if from a reservoir, and the interface energy includes what that gained; had the two crystals been their only source, with pure elements left over, the same cells would give about 1.7 J/m², or less if those elements reacted in turn"]}, "run_times": ["structure search with the learned potential PET-MAD (125 atoms): 1,111 s on 16 vCPUs (AMD EPYC).", "r²SCAN relaxation in our DFT code (125 atoms): 113 s on 16 vCPUs (AMD EPYC).", "r²SCAN single point in our DFT code (125 atoms): 214 s on 16 vCPUs (AMD EPYC)."]}